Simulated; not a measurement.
{"formula": "Mg6Rh5Zn", "space_group": "Immm", "property": "Bader charges", "method": {"name": "r²SCAN, with Bader's analysis of the density", "program": "our DFT code", "known_error": "In our tests on over 100 crystals, our DFT code's and VASP's mean charges of an element differed by 0.01 e in the median, and by about 0.3 e at most, in perchlorates, where our DFT code's match a calculation with all the electrons."}, "notes": ["A Bader charge is not an oxidation state: in a salt it's usually smaller, and in an alloy it also counts how the atoms share the space.", "Our own script averages the atoms' charges, and gives any maximum of the density on a bond between two like atoms of a non-metal or metalloid to those atoms.", "Electrons between the atoms, as in an electride, count as an atom's unless the density has a maximum there."], "values": {"mean_charges_e": {"Mg": 1.58, "Rh": -1.77, "Zn": -0.61}, "mean_basin_volumes_Å3": {"Mg": 5.2, "Rh": 25.7, "Zn": 19.4}}, "structure": {"cell": {"a": 4.357, "b": 6.326, "c": 13.029}, "sites": [["Mg", "4g", 0, 0.2324, 0], ["Mg", "8l", 0, 0.2587, 0.328], ["Rh", "2b", 0, 0.5, 0.5], ["Rh", "4i", 0, 0, 0.1676], ["Rh", "4j", 0.5, 0, 0.3452], ["Zn", "2c", 0.5, 0.5, 0]], "relaxed_in": "r²SCAN", "starting_structure": "a calculated one from the Alexandria database"}, "ground_state": {"method": "r²SCAN", "program": "our DFT code", "energy_above_hull_meV_per_atom": 0, "magnetic_order": "none"}, "run_times": {"this_property": ["Our DFT code, r²SCAN single point with Bader charges (12 atoms, 480 k-points): 35 s on 4 vCPUs (AMD EPYC)."]}}